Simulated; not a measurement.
{"formula": "La3Mg4", "space_group": "I4/mmm", "property": "relaxed structure and formation energy", "method": {"name": "r²SCAN", "program": "dft", "known_error": "On alloys and other crystals with few anions or none in our tests, it missed measured formation enthalpies by 0.05 eV per atom and volumes by 1.5% on average. Its competing phases and elements may have used any of our builds. Put on one zero, their energies agreed within 0.13 meV per atom in nine of ten, but about one magnetic run in fifty ended in another state."}, "notes": ["A learned potential took the relaxation's first steps, and DFT finished it. No distortion of lower symmetry was looked for, except any that an order of spins or orbitals brings, so the crystal may be unstable against one.", "The hull is built from a list of measured and predicted phases of these elements, in the same method. Most of those were relaxed by a learned potential and then loosely by DFT, which in a few left the potential's cell as it was.", "The states at the Fermi level are averaged over about 0.1 eV.", "A label such as La1 counts that element's sites, in the structure's order.", "The formation energy is relative to double hcp La and hcp Mg.", "Our list of phases has no other structure of this formula, so none was compared."], "values": {"formation_energy_eV_per_atom": -0.054, "energy_above_hull_meV_per_atom": 82, "cohesive_energy_eV_per_atom": 2.72, "band_gap_eV": 0.0, "states_at_fermi_level_per_eV_per_atom": 0.94, "unenhanced_sommerfeld_coefficient_mJ_per_K2_per_mol_of_atoms": 2.22, "density_g_per_cm3": 4.15, "volume_Å3_per_atom": 29.41, "magnetic_order": "none", "dimensions_of_bonding": 3, "is_polar": false, "nearest_neighbours_Å": {"Mg–Mg": 3.11, "La–La": 3.51}, "neighbours": {"La1": "4 La at 3.51 Å and 8 Mg at 3.51 Å [cuboctahedron]", "La2": "8 La (4 at 3.51 and 4 at 3.88 Å) and 4 Mg at 3.53 Å", "Mg1": "8 Mg (4 at 3.11 and 4 at 3.51 Å) and 4 La at 3.53 Å [cuboctahedron]", "Mg2": "8 Mg (4 at 3.11 and 4 at 3.51 Å) and 4 La at 3.51 Å [cuboctahedron]"}, "lowest_mixture_of_other_formulas": [{"formula": "LaMg", "space_group": "Pm-3m", "share_of_atoms": 0.571, "formation_energy_eV_per_atom": -0.125, "structure_is_from": "the Materials Project"}, {"formula": "LaMg2", "space_group": "Fd-3m", "share_of_atoms": 0.429, "formation_energy_eV_per_atom": -0.15, "structure_is_from": "the Materials Project"}], "energy_above_that_mixture_meV_per_atom": 82}, "structure": {"cell": {"a": 3.507, "c": 33.474}, "sites": [["La", "2a", 0, 0, 0], ["La", "4e", 0, 0, 0.2945], ["Mg", "4e", 0, 0, 0.1305], ["Mg", "4e", 0, 0, 0.4257]], "relaxed_in": "r²SCAN", "before_relaxation": {"source": "a calculated one from the Alexandria database", "space_group": "I4/mmm", "cell": {"a": 3.519, "c": 33.309}, "sites": [["La", "2a", 0, 0, 0], ["La", "4e", 0, 0, 0.2935], ["Mg", "4e", 0, 0, 0.1318], ["Mg", "4e", 0, 0, 0.4259]]}}, "notes_on_the_results": {"notes": ["No lower state came from starting with parallel or opposed spins. The first, coarse run had moments, which died in the relaxation."]}, "run_times": {"relaxation_and_ground_state": ["The learned potential PET-MAD, first guess at the structure, which DFT may not use (7 atoms): 15 s on 4 vCPUs (AMD EPYC).", "r²SCAN single point, 10 runs: from 14 s (7 atoms, 49 k-points, spin-polarised) to 49 s (14 atoms, 100 k-points, spin-polarised, light settings) on 4 vCPUs, summing to 3.9 min.", "r²SCAN single point, 4 runs (14 atoms, 100 k-points, spin-polarised, light settings): 10 to 17 s each on 16 vCPUs (AMD EPYC), summing to 52 s.", "r²SCAN relaxation, 2 runs (7 atoms, 256 k-points, spin-polarised, 5 steps): 16 to 17 s each on 16 vCPUs (AMD EPYC).", "r²SCAN single point with band energies (7 atoms, 256 k-points, bands at 118 k-points): 22 s on 4 vCPUs (AMD EPYC).", "Together these used 41 vCPU-minutes."]}}